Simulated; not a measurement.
{"material": "amorphous Zn₀.₉Sr₀.₁O₁ on GaN", "family": "amorphous insulators on GaN and silicon carbide", "design": {"channel": "GaN", "host": "Zn", "guest": "Sr", "share": 0.1, "nitrogen": 0}, "what": "one periodic stack of amorphous Zn₀.₉Sr₀.₁O₁ and GaN(0001), with two interfaces", "formula": "Ga120Sr7Zn64H18N120O80", "method": "Quenched from the melt with the learned potential PET-MAD, and partly relaxed in r²SCAN with the channel's inner planes held. The barriers use this stack's line-up, HSE06 edges for the channel, and dielectric-dependent PBE0 edges for the vibrating glass. The channel is two mirrored halves, whose backs are capped with hydrogen and face each other across a gap.", "check_against_measurements": {"summary": "Barriers for holes were compared with 18 photoemission values from three groups, mostly of simple oxides on GaN. A change of insulator within one group's values was 0.63 eV off, against 1.03 eV for predicting no change, but among the metal oxides alone it was hardly better than predicting no change. Barriers for electrons failed the same check (1.6 eV off, no better than no change), and oxynitrides, the interface's own dipole and the other properties are unchecked.", "properties": {"barrier for holes": {"bar": "missed, with an error in a change of 0.63 eV, where 0.5 was allowed and predicting no change gives 1.03", "least_change_taken_as_resolved": "0.65 eV"}}, "failed": {"barrier for electrons": "an error in a change of 1.63 eV, against a bar of 0.50 and 1.60 for predicting no change"}}, "known_limit": "Against 12 measured cases on GaN and SiC, ten of this method's conduction edges were within about 0.8 eV, as often high as low. MgO's was about 3 eV too low, and that of an oxide of Al and Ti 1.5 eV too high. So a change in the barrier for electrons between insulators was no better than predicting none.", "caveats": ["By our own rule, a cell is partly crystallised if its cations' strongest Bragg peak is over half a perfect crystal's. Glassy ones have 0.15 to 0.4 of it, and some lie between.", "The hybrid's gaps of these glasses can miss those of real films by about 2 eV either way. Silica's is 9.9 eV against a measured 8.9 (Afanas'ev and Stesmans, 2000), and MgO's barriers on GaN are 2.3 eV for holes and 0.1 for electrons, against a measured 1.2 and 2.8 (Supardan and colleagues, 2019)."], "against_photoemission": "This very pair wasn't compared. In the check's ZnO on GaN, the barrier for holes is 0.71 eV below one group's measured value. This design may miss by another amount.", "quench_ps": 14.1, "partly_crystallised": false, "strongest_bragg_peak_of_the_cations": 0.272, "barriers_ev": {"electrons": -0.06, "holes": 0.124}, "r2scan_gap_at_one_k_point_ev": 1.582, "largest_force_left_ev_angstrom": 0.072, "structure_from_learned_potential": {"lattice_angstrom": [[9.567, 5.524, 0.0], [-9.567, 5.524, 0.0], [0.0, 0.0, 49.262]], "sites_fractional": [["Ga", 0.9977, 0.5025, 0.5692], ["Ga", 0.1679, 0.8406, 0.5682], ["Ga", 0.9978, 0.9999, 0.5698], ["Ga", 0.1668, 0.3372, 0.5688], ["Ga", 0.3323, 0.6721, 0.5692], ["Ga", 0.335, 0.1709, 0.5695], ["Ga", 0.503, 0.5054, 0.5698], ["Ga", 0.6663, 0.8379, 0.5692], ["Ga", 0.4995, 0.0031, 0.5697], ["Ga", 0.6678, 0.3394, 0.571], ["Ga", 0.8347, 0.6668, 0.5684], ["Ga", 0.8347, 0.1701, 0.5697], ["N", 0.1656, 0.6701, 0.5566], ["N", 0.3361, 0.0061, 0.5562], ["N", 0.1668, 0.1691, 0.557], ["N", 0.3353, 0.5053, 0.5572], ["N", 0.4987, 0.8369, 0.5565], ["N", 0.5012, 0.338, 0.5571], ["N", 0.6678, 0.6706, 0.5565], ["N", 0.8335, 0.0033, 0.5566], ["N", 0.6663, 0.1708, 0.5574], ["N", 0.8318, 0.4996, 0.556], ["N", 0.9992, 0.8354, 0.5559], ["N", 0.0009, 0.337, 0.5564], ["Ga", 0.1664, 0.6669, 0.5168], ["Ga", 0.3341, 0.001, 0.5166], ["Ga", 0.1666, 0.1666, 0.517], ["Ga", 0.3339, 0.5008, 0.517], ["Ga", 0.4999, 0.8339, 0.5168], ["Ga", 0.5006, 0.334, 0.5171], ["Ga", 0.6668, 0.6671, 0.5169], ["Ga", 0.8336, 0.0005, 0.5169], ["Ga", 0.6667, 0.1675, 0.5174], ["Ga", 0.8329, 0.4994, 0.5166], ["Ga", 0.9997, 0.8337, 0.5166], ["Ga", 0.9999, 0.3336, 0.5168], ["N", 0.0, 0.5, 0.5038], ["N", 0.1667, 0.8333, 0.5038], ["N", 0.0, 0.0, 0.5038], ["N", 0.1667, 0.3333, 0.5038], ["N", 0.3333, 0.6667, 0.5038], ["N", 0.3333, 0.1667, 0.5038], ["N", 0.5, 0.5, 0.5038], ["N", 0.6667, 0.8333, 0.5038], ["N", 0.5, 0.0, 0.5038], ["N", 0.6667, 0.3333, 0.5038], ["N", 0.8333, 0.6667, 0.5038], ["N", 0.8333, 0.1667, 0.5038], ["Ga", 0.0, 0.5, 0.4641], ["Ga", 0.1667, 0.8333, 0.4641], ["Ga", 0.0, 0.0, 0.4641], ["Ga", 0.1667, 0.3333, 0.4641], ["Ga", 0.3333, 0.6667, 0.4641], ["Ga", 0.3333, 0.1667, 0.4641], ["Ga", 0.5, 0.5, 0.4641], ["Ga", 0.6667, 0.8333, 0.4641], ["Ga", 0.5, 0.0, 0.4641], ["Ga", 0.6667, 0.3333, 0.4641], ["Ga", 0.8333, 0.6667, 0.4641], ["Ga", 0.8333, 0.1667, 0.4641], ["N", 0.1667, 0.6667, 0.4511], ["N", 0.3333, 1.0, 0.4511], ["N", 0.1667, 0.1667, 0.4511], ["N", 0.3333, 0.5, 0.4511], ["N", 0.5, 0.8333, 0.4511], ["N", 0.5, 0.3333, 0.4511], ["N", 0.6667, 0.6667, 0.4511], ["N", 0.8333, 1.0, 0.4511], ["N", 0.6667, 0.1667, 0.4511], ["N", 0.8333, 0.5, 0.4511], ["N", 0.0, 0.8333, 0.4511], ["N", 1.0, 0.3333, 0.4511], ["Ga", 0.1667, 0.6667, 0.4114], ["Ga", 0.3333, 1.0, 0.4114], ["Ga", 0.1667, 0.1667, 0.4114], ["Ga", 0.3333, 0.5, 0.4114], ["Ga", 0.5, 0.8333, 0.4114], ["Ga", 0.5, 0.3333, 0.4114], ["Ga", 0.6667, 0.6667, 0.4114], ["Ga", 0.8333, 1.0, 0.4114], ["Ga", 0.6667, 0.1667, 0.4114], ["Ga", 0.8333, 0.5, 0.4114], ["Ga", 0.0, 0.8333, 0.4114], ["Ga", 1.0, 0.3333, 0.4114], ["N", 0.0, 0.5, 0.3984], ["N", 0.1667, 0.8333, 0.3984], ["N", 0.0, 0.0, 0.3984], ["N", 0.1667, 0.3333, 0.3984], ["N", 0.3333, 0.6667, 0.3984], ["N", 0.3333, 0.1667, 0.3984], ["N", 0.5, 0.5, 0.3984], ["N", 0.6667, 0.8333, 0.3984], ["N", 0.5, 0.0, 0.3984], ["N", 0.6667, 0.3333, 0.3984], ["N", 0.8333, 0.6667, 0.3984], ["N", 0.8333, 0.1667, 0.3984], ["Ga", 0.0, 0.5, 0.3587], ["Ga", 0.1667, 0.8333, 0.3587], ["Ga", 0.0, 0.0, 0.3587], ["Ga", 0.1667, 0.3333, 0.3587], ["Ga", 0.3333, 0.6667, 0.3587], ["Ga", 0.3333, 0.1667, 0.3587], ["Ga", 0.5, 0.5, 0.3587], ["Ga", 0.6667, 0.8333, 0.3587], ["Ga", 0.5, 0.0, 0.3587], ["Ga", 0.6667, 0.3333, 0.3587], ["Ga", 0.8333, 0.6667, 0.3587], ["Ga", 0.8333, 0.1667, 0.3587], ["N", 0.1667, 0.6667, 0.3457], ["N", 0.3333, 1.0, 0.3457], ["N", 0.1667, 0.1667, 0.3457], ["N", 0.3333, 0.5, 0.3457], ["N", 0.5, 0.8333, 0.3457], ["N", 0.5, 0.3333, 0.3457], ["N", 0.6667, 0.6667, 0.3457], ["N", 0.8333, 1.0, 0.3457], ["N", 0.6667, 0.1667, 0.3457], ["N", 0.8333, 0.5, 0.3457], ["N", 0.0, 0.8333, 0.3457], ["N", 1.0, 0.3333, 0.3457], ["H", 0.3333, 1.0, 0.325], ["H", 0.1667, 0.1667, 0.325], ["H", 0.3333, 0.5, 0.325], ["H", 0.5, 0.8333, 0.325], ["H", 0.6667, 0.6667, 0.325], ["H", 0.6667, 0.1667, 0.325], ["H", 0.8333, 0.5, 0.325], ["H", 0.0, 0.8333, 0.325], ["H", 1.0, 0.3333, 0.325], ["Ga", 0.0006, 0.4988, 0.0017], ["Ga", 0.1602, 0.8293, 0.9996], ["Ga", 0.0004, 0.9986, 0.9998], ["Ga", 0.1696, 0.3301, 0.0007], ["Ga", 0.3314, 0.6649, 0.9999], ["Ga", 0.3346, 0.163, 0.0005], ["Ga", 0.4965, 0.4978, 0.9991], ["Ga", 0.6648, 0.8312, 0.0004], ["Ga", 0.4995, 0.9975, 0.002], ["Ga", 0.6691, 0.329, 0.0007], ["Ga", 0.8297, 0.6647, 0.9991], ["Ga", 0.8357, 0.1648, 0.0], ["N", 0.1673, 0.6672, 0.0131], ["N", 0.3291, 0.9939, 0.0133], ["N", 0.1674, 0.1631, 0.0133], ["N", 0.3336, 0.5003, 0.013], ["N", 0.498, 0.8287, 0.0134], ["N", 0.5015, 0.3333, 0.0124], ["N", 0.664, 0.6633, 0.0124], ["N", 0.8328, 0.997, 0.0129], ["N", 0.6685, 0.1638, 0.0137], ["N", 0.8329, 0.5004, 0.0129], ["N", 0.9954, 0.8293, 0.0127], ["N", 0.0018, 0.3314, 0.0132], ["Ga", 0.1674, 0.6674, 0.0528], ["Ga", 0.3323, 0.999, 0.0528], ["Ga", 0.1667, 0.166, 0.0528], ["Ga", 0.3338, 0.5003, 0.0527], ["Ga", 0.4997, 0.8323, 0.0529], ["Ga", 0.5003, 0.3337, 0.0524], ["Ga", 0.6664, 0.666, 0.0524], ["Ga", 0.8335, 0.9997, 0.0526], ["Ga", 0.6674, 0.1666, 0.0531], ["Ga", 0.8332, 0.5005, 0.0527], ["Ga", 0.9994, 0.8328, 0.0525], ["Ga", 0.0003, 0.3328, 0.0528], ["N", 0.0, 0.5, 0.0657], ["N", 0.1667, 0.8333, 0.0657], ["N", 0.0, 0.0, 0.0657], ["N", 0.1667, 0.3333, 0.0657], ["N", 0.3333, 0.6667, 0.0657], ["N", 0.3333, 0.1667, 0.0657], ["N", 0.5, 0.5, 0.0657], ["N", 0.6667, 0.8333, 0.0657], ["N", 0.5, 0.0, 0.0657], ["N", 0.6667, 0.3333, 0.0657], ["N", 0.8333, 0.6667, 0.0657], ["N", 0.8333, 0.1667, 0.0657], ["Ga", 0.0, 0.5, 0.1054], ["Ga", 0.1667, 0.8333, 0.1054], ["Ga", 0.0, 0.0, 0.1054], ["Ga", 0.1667, 0.3333, 0.1054], ["Ga", 0.3333, 0.6667, 0.1054], ["Ga", 0.3333, 0.1667, 0.1054], ["Ga", 0.5, 0.5, 0.1054], ["Ga", 0.6667, 0.8333, 0.1054], ["Ga", 0.5, 0.0, 0.1054], ["Ga", 0.6667, 0.3333, 0.1054], ["Ga", 0.8333, 0.6667, 0.1054], ["Ga", 0.8333, 0.1667, 0.1054], ["N", 0.1667, 0.6667, 0.1184], ["N", 0.3333, 1.0, 0.1184], ["N", 0.1667, 0.1667, 0.1184], ["N", 0.3333, 0.5, 0.1184], ["N", 0.5, 0.8333, 0.1184], ["N", 0.5, 0.3333, 0.1184], ["N", 0.6667, 0.6667, 0.1184], ["N", 0.8333, 1.0, 0.1184], ["N", 0.6667, 0.1667, 0.1184], ["N", 0.8333, 0.5, 0.1184], ["N", 0.0, 0.8333, 0.1184], ["N", 1.0, 0.3333, 0.1184], ["Ga", 0.1667, 0.6667, 0.1582], ["Ga", 0.3333, 1.0, 0.1582], ["Ga", 0.1667, 0.1667, 0.1582], ["Ga", 0.3333, 0.5, 0.1582], ["Ga", 0.5, 0.8333, 0.1582], ["Ga", 0.5, 0.3333, 0.1582], ["Ga", 0.6667, 0.6667, 0.1582], ["Ga", 0.8333, 1.0, 0.1582], ["Ga", 0.6667, 0.1667, 0.1582], ["Ga", 0.8333, 0.5, 0.1582], ["Ga", 0.0, 0.8333, 0.1582], ["Ga", 1.0, 0.3333, 0.1582], ["N", 0.0, 0.5, 0.1712], ["N", 0.1667, 0.8333, 0.1712], ["N", 0.0, 0.0, 0.1712], ["N", 0.1667, 0.3333, 0.1712], ["N", 0.3333, 0.6667, 0.1712], ["N", 0.3333, 0.1667, 0.1712], ["N", 0.5, 0.5, 0.1712], ["N", 0.6667, 0.8333, 0.1712], ["N", 0.5, 0.0, 0.1712], ["N", 0.6667, 0.3333, 0.1712], ["N", 0.8333, 0.6667, 0.1712], ["N", 0.8333, 0.1667, 0.1712], ["Ga", 0.0, 0.5, 0.2109], ["Ga", 0.1667, 0.8333, 0.2109], ["Ga", 0.0, 0.0, 0.2109], ["Ga", 0.1667, 0.3333, 0.2109], ["Ga", 0.3333, 0.6667, 0.2109], ["Ga", 0.3333, 0.1667, 0.2109], ["Ga", 0.5, 0.5, 0.2109], ["Ga", 0.6667, 0.8333, 0.2109], ["Ga", 0.5, 0.0, 0.2109], ["Ga", 0.6667, 0.3333, 0.2109], ["Ga", 0.8333, 0.6667, 0.2109], ["Ga", 0.8333, 0.1667, 0.2109], ["N", 0.1667, 0.6667, 0.2239], ["N", 0.3333, 1.0, 0.2239], ["N", 0.1667, 0.1667, 0.2239], ["N", 0.3333, 0.5, 0.2239], ["N", 0.5, 0.8333, 0.2239], ["N", 0.5, 0.3333, 0.2239], ["N", 0.6667, 0.6667, 0.2239], ["N", 0.8333, 1.0, 0.2239], ["N", 0.6667, 0.1667, 0.2239], ["N", 0.8333, 0.5, 0.2239], ["N", 0.0, 0.8333, 0.2239], ["N", 1.0, 0.3333, 0.2239], ["H", 0.3333, 1.0, 0.2446], ["H", 0.1667, 0.1667, 0.2446], ["H", 0.3333, 0.5, 0.2446], ["H", 0.5, 0.8333, 0.2446], ["H", 0.6667, 0.6667, 0.2446], ["H", 0.6667, 0.1667, 0.2446], ["H", 0.8333, 0.5, 0.2446], ["H", 0.0, 0.8333, 0.2446], ["H", 1.0, 0.3333, 0.2446], ["Zn", 0.185, 0.0047, 0.9417], ["O", 0.4935, 0.5008, 0.9604], ["O", 0.2215, 0.1023, 0.7107], ["Zn", 0.2431, 0.5252, 0.7254], ["Zn", 0.9886, 0.2653, 0.6895], ["O", 0.5075, 0.5118, 0.6084], ["Sr", 0.6802, 0.9174, 0.7138], ["Sr", 0.9488, 0.6378, 0.8453], ["O", 0.6392, 0.6422, 0.7022], ["Sr", 0.9326, 0.5651, 0.7253], ["Zn", 0.6814, 0.6845, 0.6215], ["Zn", 0.1603, 0.4797, 0.948], ["O", 0.0873, 0.4802, 0.7498], ["O", 0.0158, 0.1562, 0.7578], ["Sr", 0.0435, 0.0885, 0.8766], ["Zn", 0.2948, 0.3001, 0.8356], ["O", 0.7538, 0.1601, 0.7621], ["O", 0.7142, 0.6259, 0.8797], ["Zn", 0.3321, 0.0091, 0.6251], ["O", 0.2709, 0.1524, 0.8578], ["O", 0.0018, 0.9974, 0.6072], ["O", 0.0119, 0.8808, 0.85], ["O", 0.0842, 0.5224, 0.861], ["Zn", 0.0655, 0.1784, 0.7974], ["O", 0.6383, 0.8269, 0.7596], ["Zn", 0.7404, 0.2869, 0.8499], ["O", 0.5014, 0.9908, 0.9648], ["O", 0.845, 0.163, 0.9623], ["Zn", 0.8383, 0.6241, 0.7849], ["Zn", 0.8343, 0.85, 0.9452], ["Zn", 0.3219, 0.14, 0.7814], ["O", 0.4418, 0.9001, 0.8631], ["O", 0.837, 0.1831, 0.607], ["O", 0.346, 0.8411, 0.7671], ["Zn", 0.674, 0.0035, 0.9472], ["Zn", 0.7668, 0.062, 0.8912], ["Zn", 0.6679, 0.1797, 0.6216], ["Zn", 0.1815, 0.8419, 0.7842], ["Zn", 0.363, 0.8377, 0.7276], ["O", 0.846, 0.3097, 0.7136], ["Zn", 0.1633, 0.1663, 0.6208], ["Zn", 0.1568, 0.2004, 0.732], ["Zn", 0.1582, 0.6807, 0.6216], ["Zn", 0.6208, 0.5301, 0.8449], ["Zn", 0.4748, 0.0163, 0.7886], ["Sr", 0.4389, 0.1385, 0.883], ["Zn", 0.8593, 0.5324, 0.6325], ["O", 0.0044, 0.9961, 0.9623], ["O", 0.7425, 0.9133, 0.8586], ["O", 0.7675, 0.4557, 0.7632], ["O", 0.8575, 0.7431, 0.753], ["O", 0.1758, 0.8561, 0.6055], ["O", 0.6538, 0.8339, 0.6064], ["Zn", 0.0041, 0.3464, 0.6236], ["O", 0.4061, 0.6902, 0.7177], ["O", 0.0929, 0.2524, 0.8343], ["Zn", 0.3228, 0.8373, 0.9486], ["O", 0.1751, 0.7678, 0.7148], ["Zn", 0.8167, 0.708, 0.681], ["Zn", 0.0463, 0.0277, 0.685], ["O", 0.5815, 0.9435, 0.8054], ["Sr", 0.3333, 0.6363, 0.8504], ["Zn", 0.6501, 0.1923, 0.7288], ["Zn", 0.3409, 0.3035, 0.9408], ["O", 0.5275, 0.3272, 0.9204], ["O", 0.6699, 0.1544, 0.6595], ["Zn", 0.1519, 0.8162, 0.6776], ["Zn", 0.4641, 0.888, 0.9014], ["O", 0.8957, 0.985, 0.8004], ["Zn", 0.4975, 0.8338, 0.625], ["O", 0.1913, 0.3338, 0.9635], ["O", 0.1402, 0.8167, 0.9609], ["O", 0.8718, 0.4923, 0.9151], ["Zn", 0.8403, 0.8508, 0.8307], ["Zn", 0.5011, 0.3435, 0.6269], ["Zn", 0.4013, 0.4803, 0.7932], ["Zn", 0.4755, 0.6664, 0.6828], ["O", 0.2729, 0.2708, 0.7943], ["O", 0.6321, 0.3594, 0.8613], ["O", 0.3492, 0.525, 0.6598], ["O", 0.3477, 0.1551, 0.9635], ["O", 0.4968, 0.0029, 0.6083], ["O", 0.0433, 0.7049, 0.6479], ["Zn", 0.5072, 0.9954, 0.6741], ["O", 0.1482, 0.9765, 0.764], ["Zn", 0.7381, 0.2989, 0.785], ["Sr", 0.8221, 0.017, 0.6431], ["O", 0.9966, 0.5067, 0.6069], ["Zn", 0.7462, 0.0007, 0.7816], ["Zn", 0.5653, 0.371, 0.7525], ["O", 0.3251, 0.6769, 0.6081], ["Zn", 0.978, 0.4172, 0.8923], ["O", 0.8325, 0.6565, 0.6057], ["O", 0.7687, 0.6537, 0.8191], ["O", 0.3075, 0.995, 0.8091], ["Zn", 0.5116, 0.1543, 0.9437], ["Zn", 0.6941, 0.4598, 0.8968], ["Zn", 0.6487, 0.4705, 0.9483], ["O", 0.1792, 0.3487, 0.7077], ["Zn", 0.5939, 0.4506, 0.6894], ["O", 0.3388, 0.9601, 0.9194], ["O", 0.8314, 0.9471, 0.9121], ["O", 0.0411, 0.6632, 0.7968], ["O", 0.3196, 0.6053, 0.7988], ["O", 0.121, 0.1696, 0.6575], ["Zn", 0.4941, 0.6664, 0.9431], ["O", 0.0076, 0.5035, 0.9644], ["O", 0.8979, 0.0665, 0.6938], ["Zn", 0.7941, 0.3329, 0.6753], ["Zn", 0.4668, 0.7637, 0.7789], ["O", 0.9741, 0.3686, 0.6602], ["O", 0.8172, 0.7974, 0.6485], ["Zn", 0.1338, 0.9111, 0.7272], ["O", 0.4992, 0.7298, 0.9065], ["O", 0.0258, 0.3405, 0.9226], ["O", 0.8465, 0.3504, 0.8178], ["Zn", 0.0316, 0.1745, 0.9419], ["Zn", 0.2721, 0.3399, 0.6729], ["O", 0.5509, 0.849, 0.663], ["Zn", 0.3355, 0.5118, 0.6223], ["O", 0.5548, 0.2972, 0.7153], ["Zn", 0.9413, 0.2808, 0.7466], ["Zn", 0.8554, 0.3338, 0.9442], ["O", 0.6593, 0.8287, 0.9623], ["O", 0.3388, 0.177, 0.608], ["Zn", 0.1489, 0.5816, 0.783], ["Zn", 0.9866, 0.8267, 0.6251], ["O", 0.5063, 0.5006, 0.7614], ["O", 0.1695, 0.3435, 0.607], ["O", 0.3231, 0.6633, 0.9607], ["O", 0.9963, 0.841, 0.6958], ["O", 0.3289, 0.9892, 0.6646], ["O", 0.1786, 0.1529, 0.92], ["O", 0.4444, 0.3209, 0.6648], ["O", 0.6645, 0.346, 0.6094], ["O", 0.8542, 0.2344, 0.8709], ["Zn", 0.9991, 0.3515, 0.838], ["Zn", 0.6541, 0.6669, 0.7452], ["Zn", 0.9498, 0.93, 0.7668], ["Zn", 0.9721, 0.6381, 0.9447], ["Zn", 0.1887, 0.9878, 0.8357], ["O", 0.6293, 0.0699, 0.914], ["O", 0.5203, 0.0099, 0.7138], ["O", 0.5196, 0.197, 0.7742], ["O", 0.6832, 0.3235, 0.9632], ["Zn", 0.6866, 0.776, 0.8901], ["O", 0.4388, 0.4931, 0.8346], ["Zn", 0.6008, 0.9395, 0.8428], ["O", 0.7784, 0.5043, 0.671], ["O", 0.8164, 0.6614, 0.9597], ["Zn", 0.3939, 0.1605, 0.6905]]}, "structure_after_r2scan": {"lattice_angstrom": [[9.567, 5.524, 0.0], [-9.567, 5.524, 0.0], [0.0, 0.0, 49.262]], "sites_fractional": [["Ga", 0.9979, 0.5015, 0.5693], ["Ga", 0.1683, 0.84, 0.5684], ["Ga", 0.9982, 0.999, 0.57], ["Ga", 0.1672, 0.3363, 0.5688], ["Ga", 0.3326, 0.6712, 0.5693], ["Ga", 0.3354, 0.1701, 0.5697], ["Ga", 0.5037, 0.5047, 0.57], ["Ga", 0.667, 0.837, 0.5693], ["Ga", 0.4998, 0.002, 0.5698], ["Ga", 0.6678, 0.3384, 0.5709], ["Ga", 0.8353, 0.6661, 0.5686], ["Ga", 0.8351, 0.1692, 0.5698], ["N", 0.1659, 0.6695, 0.5566], ["N", 0.3366, 0.0055, 0.5562], ["N", 0.1673, 0.1683, 0.557], ["N", 0.336, 0.5046, 0.5572], ["N", 0.4991, 0.836, 0.5565], ["N", 0.5013, 0.3373, 0.5571], ["N", 0.6684, 0.6698, 0.5565], ["N", 0.8341, 0.0026, 0.5565], ["N", 0.6668, 0.17, 0.5574], ["N", 0.8322, 0.4988, 0.5559], ["N", 0.9997, 0.8348, 0.5559], ["N", 0.0013, 0.3363, 0.5563], ["Ga", 0.1664, 0.6668, 0.5169], ["Ga", 0.3342, 0.001, 0.5168], ["Ga", 0.1666, 0.1665, 0.5172], ["Ga", 0.334, 0.5008, 0.5171], ["Ga", 0.5, 0.8339, 0.5169], ["Ga", 0.5005, 0.3339, 0.5173], ["Ga", 0.6669, 0.6671, 0.517], ["Ga", 0.8337, 0.0005, 0.5171], ["Ga", 0.6667, 0.1674, 0.5175], ["Ga", 0.8329, 0.4994, 0.5167], ["Ga", 0.9998, 0.8336, 0.5167], ["Ga", 0.9999, 0.3336, 0.5169], ["N", 0.0, 0.5, 0.5038], ["N", 0.1667, 0.8333, 0.5038], ["N", 0.0, 0.0, 0.5038], ["N", 0.1667, 0.3333, 0.5038], ["N", 0.3333, 0.6667, 0.5038], ["N", 0.3333, 0.1667, 0.5038], ["N", 0.5, 0.5, 0.5038], ["N", 0.6667, 0.8333, 0.5038], ["N", 0.5, 0.0, 0.5038], ["N", 0.6667, 0.3333, 0.5038], ["N", 0.8333, 0.6667, 0.5038], ["N", 0.8333, 0.1667, 0.5038], ["Ga", 0.0, 0.5, 0.4641], ["Ga", 0.1667, 0.8333, 0.4641], ["Ga", 0.0, 0.0, 0.4641], ["Ga", 0.1667, 0.3333, 0.4641], ["Ga", 0.3333, 0.6667, 0.4641], ["Ga", 0.3333, 0.1667, 0.4641], ["Ga", 0.5, 0.5, 0.4641], ["Ga", 0.6667, 0.8333, 0.4641], ["Ga", 0.5, 0.0, 0.4641], ["Ga", 0.6667, 0.3333, 0.4641], ["Ga", 0.8333, 0.6667, 0.4641], ["Ga", 0.8333, 0.1667, 0.4641], ["N", 0.1667, 0.6667, 0.4511], ["N", 0.3333, 1.0, 0.4511], ["N", 0.1667, 0.1667, 0.4511], ["N", 0.3333, 0.5, 0.4511], ["N", 0.5, 0.8333, 0.4511], ["N", 0.5, 0.3333, 0.4511], ["N", 0.6667, 0.6667, 0.4511], ["N", 0.8333, 1.0, 0.4511], ["N", 0.6667, 0.1667, 0.4511], ["N", 0.8333, 0.5, 0.4511], ["N", 0.0, 0.8333, 0.4511], ["N", 1.0, 0.3333, 0.4511], ["Ga", 0.1667, 0.6667, 0.4114], ["Ga", 0.3333, 1.0, 0.4114], ["Ga", 0.1667, 0.1667, 0.4114], ["Ga", 0.3333, 0.5, 0.4114], ["Ga", 0.5, 0.8333, 0.4114], ["Ga", 0.5, 0.3333, 0.4114], ["Ga", 0.6667, 0.6667, 0.4114], ["Ga", 0.8333, 1.0, 0.4114], ["Ga", 0.6667, 0.1667, 0.4114], ["Ga", 0.8333, 0.5, 0.4114], ["Ga", 0.0, 0.8333, 0.4114], ["Ga", 1.0, 0.3333, 0.4114], ["N", 0.0, 0.5, 0.3984], ["N", 0.1667, 0.8333, 0.3984], ["N", 0.0, 0.0, 0.3984], ["N", 0.1667, 0.3333, 0.3984], ["N", 0.3333, 0.6667, 0.3984], ["N", 0.3333, 0.1667, 0.3984], ["N", 0.5, 0.5, 0.3984], ["N", 0.6667, 0.8333, 0.3984], ["N", 0.5, 0.0, 0.3984], ["N", 0.6667, 0.3333, 0.3984], ["N", 0.8333, 0.6667, 0.3984], ["N", 0.8333, 0.1667, 0.3984], ["Ga", 0.0, 0.5, 0.3587], ["Ga", 0.1667, 0.8333, 0.3587], ["Ga", 0.0, 0.0, 0.3587], ["Ga", 0.1667, 0.3333, 0.3587], ["Ga", 0.3333, 0.6667, 0.3587], ["Ga", 0.3333, 0.1667, 0.3587], ["Ga", 0.5, 0.5, 0.3587], ["Ga", 0.6667, 0.8333, 0.3587], ["Ga", 0.5, 0.0, 0.3587], ["Ga", 0.6667, 0.3333, 0.3587], ["Ga", 0.8333, 0.6667, 0.3587], ["Ga", 0.8333, 0.1667, 0.3587], ["N", 0.1667, 0.6667, 0.3457], ["N", 0.3333, 1.0, 0.3457], ["N", 0.1667, 0.1667, 0.3457], ["N", 0.3333, 0.5, 0.3457], ["N", 0.5, 0.8333, 0.3457], ["N", 0.5, 0.3333, 0.3457], ["N", 0.6667, 0.6667, 0.3457], ["N", 0.8333, 1.0, 0.3457], ["N", 0.6667, 0.1667, 0.3457], ["N", 0.8333, 0.5, 0.3457], ["N", 0.0, 0.8333, 0.3457], ["N", 1.0, 0.3333, 0.3457], ["H", 0.3333, 1.0, 0.325], ["H", 0.1667, 0.1667, 0.325], ["H", 0.3333, 0.5, 0.325], ["H", 0.5, 0.8333, 0.325], ["H", 0.6667, 0.6667, 0.325], ["H", 0.6667, 0.1667, 0.325], ["H", 0.8333, 0.5, 0.325], ["H", 0.0, 0.8333, 0.325], ["H", 1.0, 0.3333, 0.325], ["Ga", 0.0004, 0.4983, 0.0016], ["Ga", 0.16, 0.8287, 0.9994], ["Ga", 0.0008, 0.9982, 0.9997], ["Ga", 0.1697, 0.3295, 0.0004], ["Ga", 0.3311, 0.6644, 0.9998], ["Ga", 0.3351, 0.1625, 0.0001], ["Ga", 0.4966, 0.4977, 0.999], ["Ga", 0.6649, 0.831, 0.0005], ["Ga", 0.4997, 0.997, 0.0017], ["Ga", 0.6691, 0.3286, 0.0005], ["Ga", 0.8296, 0.6644, 0.999], ["Ga", 0.8355, 0.1644, 0.9997], ["N", 0.1671, 0.6668, 0.0131], ["N", 0.3294, 0.9935, 0.0131], ["N", 0.1682, 0.1628, 0.0132], ["N", 0.3336, 0.4999, 0.013], ["N", 0.4978, 0.8283, 0.0134], ["N", 0.5017, 0.333, 0.0123], ["N", 0.6642, 0.6632, 0.0125], ["N", 0.8333, 0.9972, 0.0129], ["N", 0.6685, 0.1634, 0.0136], ["N", 0.8329, 0.5001, 0.0129], ["N", 0.9955, 0.8289, 0.0127], ["N", 0.0019, 0.3309, 0.0131], ["Ga", 0.1674, 0.6674, 0.0527], ["Ga", 0.3323, 0.9989, 0.0526], ["Ga", 0.1668, 0.166, 0.0526], ["Ga", 0.3337, 0.5003, 0.0526], ["Ga", 0.4996, 0.8323, 0.0528], ["Ga", 0.5002, 0.3336, 0.0523], ["Ga", 0.6664, 0.666, 0.0523], ["Ga", 0.8335, 0.9999, 0.0525], ["Ga", 0.6674, 0.1665, 0.0529], ["Ga", 0.8331, 0.5006, 0.0526], ["Ga", 0.9994, 0.8327, 0.0524], ["Ga", 0.0003, 0.3327, 0.0527], ["N", 0.0, 0.5, 0.0657], ["N", 0.1667, 0.8333, 0.0657], ["N", 0.0, 0.0, 0.0657], ["N", 0.1667, 0.3333, 0.0657], ["N", 0.3333, 0.6667, 0.0657], ["N", 0.3333, 0.1667, 0.0657], ["N", 0.5, 0.5, 0.0657], ["N", 0.6667, 0.8333, 0.0657], ["N", 0.5, 0.0, 0.0657], ["N", 0.6667, 0.3333, 0.0657], ["N", 0.8333, 0.6667, 0.0657], ["N", 0.8333, 0.1667, 0.0657], ["Ga", 0.0, 0.5, 0.1054], ["Ga", 0.1667, 0.8333, 0.1054], ["Ga", 0.0, 0.0, 0.1054], ["Ga", 0.1667, 0.3333, 0.1054], ["Ga", 0.3333, 0.6667, 0.1054], ["Ga", 0.3333, 0.1667, 0.1054], ["Ga", 0.5, 0.5, 0.1054], ["Ga", 0.6667, 0.8333, 0.1054], ["Ga", 0.5, 0.0, 0.1054], ["Ga", 0.6667, 0.3333, 0.1054], ["Ga", 0.8333, 0.6667, 0.1054], ["Ga", 0.8333, 0.1667, 0.1054], ["N", 0.1667, 0.6667, 0.1184], ["N", 0.3333, 1.0, 0.1184], ["N", 0.1667, 0.1667, 0.1184], ["N", 0.3333, 0.5, 0.1184], ["N", 0.5, 0.8333, 0.1184], ["N", 0.5, 0.3333, 0.1184], ["N", 0.6667, 0.6667, 0.1184], ["N", 0.8333, 1.0, 0.1184], ["N", 0.6667, 0.1667, 0.1184], ["N", 0.8333, 0.5, 0.1184], ["N", 0.0, 0.8333, 0.1184], ["N", 1.0, 0.3333, 0.1184], ["Ga", 0.1667, 0.6667, 0.1582], ["Ga", 0.3333, 1.0, 0.1582], ["Ga", 0.1667, 0.1667, 0.1582], ["Ga", 0.3333, 0.5, 0.1582], ["Ga", 0.5, 0.8333, 0.1582], ["Ga", 0.5, 0.3333, 0.1582], ["Ga", 0.6667, 0.6667, 0.1582], ["Ga", 0.8333, 1.0, 0.1582], ["Ga", 0.6667, 0.1667, 0.1582], ["Ga", 0.8333, 0.5, 0.1582], ["Ga", 0.0, 0.8333, 0.1582], ["Ga", 1.0, 0.3333, 0.1582], ["N", 0.0, 0.5, 0.1712], ["N", 0.1667, 0.8333, 0.1712], ["N", 0.0, 0.0, 0.1712], ["N", 0.1667, 0.3333, 0.1712], ["N", 0.3333, 0.6667, 0.1712], ["N", 0.3333, 0.1667, 0.1712], ["N", 0.5, 0.5, 0.1712], ["N", 0.6667, 0.8333, 0.1712], ["N", 0.5, 0.0, 0.1712], ["N", 0.6667, 0.3333, 0.1712], ["N", 0.8333, 0.6667, 0.1712], ["N", 0.8333, 0.1667, 0.1712], ["Ga", 0.0, 0.5, 0.2109], ["Ga", 0.1667, 0.8333, 0.2109], ["Ga", 0.0, 0.0, 0.2109], ["Ga", 0.1667, 0.3333, 0.2109], ["Ga", 0.3333, 0.6667, 0.2109], ["Ga", 0.3333, 0.1667, 0.2109], ["Ga", 0.5, 0.5, 0.2109], ["Ga", 0.6667, 0.8333, 0.2109], ["Ga", 0.5, 0.0, 0.2109], ["Ga", 0.6667, 0.3333, 0.2109], ["Ga", 0.8333, 0.6667, 0.2109], ["Ga", 0.8333, 0.1667, 0.2109], ["N", 0.1667, 0.6667, 0.2239], ["N", 0.3333, 1.0, 0.2239], ["N", 0.1667, 0.1667, 0.2239], ["N", 0.3333, 0.5, 0.2239], ["N", 0.5, 0.8333, 0.2239], ["N", 0.5, 0.3333, 0.2239], ["N", 0.6667, 0.6667, 0.2239], ["N", 0.8333, 1.0, 0.2239], ["N", 0.6667, 0.1667, 0.2239], ["N", 0.8333, 0.5, 0.2239], ["N", 0.0, 0.8333, 0.2239], ["N", 1.0, 0.3333, 0.2239], ["H", 0.3333, 1.0, 0.2446], ["H", 0.1667, 0.1667, 0.2446], ["H", 0.3333, 0.5, 0.2446], ["H", 0.5, 0.8333, 0.2446], ["H", 0.6667, 0.6667, 0.2446], ["H", 0.6667, 0.1667, 0.2446], ["H", 0.8333, 0.5, 0.2446], ["H", 0.0, 0.8333, 0.2446], ["H", 1.0, 0.3333, 0.2446], ["Zn", 0.1867, 0.0039, 0.9412], ["O", 0.4936, 0.5003, 0.9605], ["O", 0.2237, 0.1014, 0.7109], ["Zn", 0.2453, 0.5221, 0.7261], ["Zn", 0.991, 0.2635, 0.6903], ["O", 0.5089, 0.5106, 0.6085], ["Sr", 0.6813, 0.9075, 0.7138], ["Sr", 0.9529, 0.639, 0.8444], ["O", 0.6393, 0.6369, 0.7022], ["Sr", 0.9381, 0.5641, 0.7268], ["Zn", 0.683, 0.6834, 0.6219], ["Zn", 0.1595, 0.478, 0.9479], ["O", 0.0881, 0.4756, 0.75], ["O", 0.016, 0.152, 0.7579], ["Sr", 0.0398, 0.087, 0.8764], ["Zn", 0.2906, 0.3001, 0.8358], ["O", 0.753, 0.1571, 0.7619], ["O", 0.7094, 0.6274, 0.8806], ["Zn", 0.3335, 0.0072, 0.6255], ["O", 0.2672, 0.151, 0.8578], ["O", 0.0027, 0.9957, 0.6073], ["O", 0.0084, 0.8791, 0.8508], ["O", 0.0837, 0.5218, 0.8607], ["Zn", 0.0619, 0.1742, 0.7975], ["O", 0.6379, 0.8208, 0.7598], ["Zn", 0.7364, 0.2893, 0.8495], ["O", 0.5021, 0.9884, 0.9646], ["O", 0.8448, 0.1627, 0.9621], ["Zn", 0.8332, 0.6183, 0.7852], ["Zn", 0.8341, 0.85, 0.9455], ["Zn", 0.3188, 0.136, 0.783], ["O", 0.4432, 0.9006, 0.8633], ["O", 0.8382, 0.1813, 0.6069], ["O", 0.3489, 0.8418, 0.7671], ["Zn", 0.676, 0.0013, 0.9463], ["Zn", 0.7637, 0.066, 0.8911], ["Zn", 0.6694, 0.1784, 0.6216], ["Zn", 0.1817, 0.8377, 0.7838], ["Zn", 0.3667, 0.836, 0.7277], ["O", 0.8517, 0.3108, 0.7134], ["Zn", 0.1645, 0.1642, 0.6211], ["Zn", 0.1635, 0.2006, 0.7333], ["Zn", 0.1598, 0.6795, 0.6216], ["Zn", 0.6184, 0.5312, 0.8455], ["Zn", 0.4743, 0.0143, 0.7893], ["Sr", 0.4373, 0.1396, 0.8825], ["Zn", 0.8612, 0.5325, 0.6327], ["O", 0.005, 0.9951, 0.9623], ["O", 0.7448, 0.9171, 0.8595], ["O", 0.7649, 0.4512, 0.7632], ["O", 0.8562, 0.7381, 0.7532], ["O", 0.1771, 0.8552, 0.6055], ["O", 0.655, 0.8319, 0.6064], ["Zn", 0.0062, 0.3446, 0.6237], ["O", 0.408, 0.6868, 0.7177], ["O", 0.0875, 0.2477, 0.8345], ["Zn", 0.3223, 0.836, 0.9486], ["O", 0.1781, 0.7675, 0.7152], ["Zn", 0.8181, 0.7061, 0.6816], ["Zn", 0.0478, 0.0273, 0.6859], ["O", 0.5814, 0.9401, 0.8054], ["Sr", 0.3315, 0.6365, 0.8491], ["Zn", 0.6565, 0.1894, 0.7276], ["Zn", 0.3412, 0.3017, 0.9404], ["O", 0.5262, 0.3264, 0.9205], ["O", 0.6701, 0.1534, 0.6593], ["Zn", 0.1531, 0.8128, 0.6781], ["Zn", 0.4619, 0.8891, 0.9016], ["O", 0.8933, 0.9805, 0.8005], ["Zn", 0.4991, 0.832, 0.6251], ["O", 0.1901, 0.3316, 0.9633], ["O", 0.1392, 0.8147, 0.9609], ["O", 0.8705, 0.4923, 0.9151], ["Zn", 0.8382, 0.8486, 0.8309], ["Zn", 0.5027, 0.342, 0.6273], ["Zn", 0.3996, 0.4764, 0.793], ["Zn", 0.4745, 0.661, 0.6827], ["O", 0.2693, 0.2682, 0.7947], ["O", 0.6288, 0.3611, 0.8615], ["O", 0.3459, 0.5207, 0.6599], ["O", 0.3495, 0.1538, 0.9631], ["O", 0.4977, 0.0007, 0.6081], ["O", 0.0464, 0.7037, 0.648], ["Zn", 0.5103, 0.9914, 0.6743], ["O", 0.1477, 0.974, 0.7643], ["Zn", 0.736, 0.2942, 0.785], ["Sr", 0.8249, 0.0163, 0.6439], ["O", 0.9976, 0.5049, 0.6069], ["Zn", 0.7448, 0.9966, 0.7812], ["Zn", 0.5621, 0.3621, 0.7527], ["O", 0.326, 0.675, 0.608], ["Zn", 0.9785, 0.4194, 0.8921], ["O", 0.8347, 0.6563, 0.6057], ["O", 0.7671, 0.6512, 0.8196], ["O", 0.3036, 0.9872, 0.8098], ["Zn", 0.5155, 0.1532, 0.9431], ["Zn", 0.6928, 0.4614, 0.8968], ["Zn", 0.6479, 0.4693, 0.9482], ["O", 0.182, 0.3456, 0.7083], ["Zn", 0.596, 0.4456, 0.6897], ["O", 0.3345, 0.9567, 0.9191], ["O", 0.8277, 0.9546, 0.9136], ["O", 0.039, 0.6596, 0.7963], ["O", 0.318, 0.6017, 0.7984], ["O", 0.1199, 0.1665, 0.6576], ["Zn", 0.4941, 0.6659, 0.9434], ["O", 0.0067, 0.502, 0.9643], ["O", 0.897, 0.0638, 0.6939], ["Zn", 0.7972, 0.3321, 0.6752], ["Zn", 0.4659, 0.7605, 0.7788], ["O", 0.9762, 0.3642, 0.6602], ["O", 0.8193, 0.7952, 0.6488], ["Zn", 0.1362, 0.9106, 0.7274], ["O", 0.5006, 0.7349, 0.9076], ["O", 0.0267, 0.3411, 0.9221], ["O", 0.8449, 0.3499, 0.8178], ["Zn", 0.0303, 0.1725, 0.9413], ["Zn", 0.2725, 0.3358, 0.6734], ["O", 0.5534, 0.8448, 0.6628], ["Zn", 0.3366, 0.5095, 0.6224], ["O", 0.5557, 0.2903, 0.7153], ["Zn", 0.942, 0.2761, 0.7466], ["Zn", 0.8553, 0.333, 0.9437], ["O", 0.6595, 0.8276, 0.9626], ["O", 0.3401, 0.1753, 0.608], ["Zn", 0.1464, 0.5764, 0.7833], ["Zn", 0.9884, 0.8261, 0.6257], ["O", 0.5027, 0.4926, 0.761], ["O", 0.1707, 0.3415, 0.6068], ["O", 0.3218, 0.6618, 0.9607], ["O", 0.9988, 0.8396, 0.696], ["O", 0.3316, 0.986, 0.6648], ["O", 0.1775, 0.1513, 0.9198], ["O", 0.4451, 0.3179, 0.6649], ["O", 0.6646, 0.344, 0.6091], ["O", 0.85, 0.2376, 0.871], ["Zn", 0.9953, 0.3479, 0.8382], ["Zn", 0.6525, 0.6597, 0.7456], ["Zn", 0.9486, 0.9244, 0.7672], ["Zn", 0.9708, 0.6364, 0.9446], ["Zn", 0.1856, 0.9841, 0.8362], ["O", 0.6268, 0.0754, 0.9145], ["O", 0.5267, 0.0055, 0.7137], ["O", 0.5173, 0.1968, 0.7767], ["O", 0.6837, 0.3232, 0.9631], ["Zn", 0.6853, 0.7798, 0.8907], ["O", 0.4365, 0.4924, 0.8346], ["Zn", 0.6031, 0.9418, 0.8428], ["O", 0.7784, 0.5015, 0.6705], ["O", 0.8157, 0.6606, 0.9598], ["Zn", 0.3949, 0.1566, 0.6905]]}, "definitions": "The barrier for holes is the channel's valence edge less the insulator's, and that for electrons is the insulator's conduction edge less the channel's. By our own rule, the glass's valence edge passes over one filled level for every 20 anions, which in oxides usually puts it 0.2 to 0.7 eV under the highest, and with nitrogen can put it further. Its conduction edge passes over up to as many empty levels that are spread over fewer than ten atoms.", "run_times": ["r²SCAN and HSE06 on the channel's crystal (4 atoms): 11 s on 16 vCPUs (Intel Xeon).", "melt, quench and vibrations of the glass with PET-MAD, 6 runs (136 atoms): 1,407 to 2,092 s each on 4 vCPUs (AMD EPYC, Intel Xeon).", "r²SCAN relaxation of the glass in the DFT code, 6 runs (136 atoms): 354 to 804 s each on 16 vCPUs (Intel Xeon).", "levels of the glass in the DFT code, once with HSE06 and twice with dielectric-dependent PBE0, 6 runs (136 atoms): 603 to 1,411 s each on 16 vCPUs (Intel Xeon).", "melt and quench of the insulator on the channel with PET-MAD, 10 runs (319 atoms): 986 to 1,556 s each on 16 vCPUs (AMD EPYC, Intel Xeon).", "r²SCAN relaxation of the stack in the DFT code, 10 runs (409 atoms): 447 to 1,388 s each on 16 vCPUs (Intel Xeon)."]}